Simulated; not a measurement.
{"formula": "Ba2RhIrZn6", "space_group": "R-3m", "property": "Bader charges", "method": {"name": "r²SCAN, with Bader's analysis of the density", "program": "our DFT code", "known_error": "In our tests on over 100 crystals, our DFT code's and VASP's mean charges of an element differed by 0.01 e in the median, and by about 0.3 e at most, in perchlorates, where our DFT code's match a calculation with all the electrons."}, "notes": ["A Bader charge is not an oxidation state: in a salt it's usually smaller, and in an alloy it also counts how the atoms share the space.", "Our own script averages the atoms' charges, and gives any maximum of the density on a bond between two like atoms of a non-metal or metalloid to those atoms.", "Electrons between the atoms, as in an electride, count as an atom's unless the density has a maximum there.", "The values leave out spin–orbit coupling."], "structure": {"cell": {"a": 6.722, "c": 17.06}, "sites": [["Ba", "6c", 0, 0, 0.2869], ["Rh", "3a", 0, 0, 0], ["Ir", "3b", 0, 0, 0.5], ["Zn", "18h", 0.1428, 0.8572, 0.1053]], "relaxed_in": "r²SCAN", "starting_structure": "a calculated one from the Alexandria database"}, "values": {"mean_charges_e": {"Ba": 1.28, "Rh": -1.11, "Ir": -1.39, "Zn": -0.01}, "mean_basin_volumes_Å3": {"Ba": 27.8, "Rh": 24.3, "Ir": 26.6, "Zn": 19.3}}, "ground_state": {"method": "r²SCAN", "program": "our DFT code", "energy_above_hull_meV_per_atom": 0, "magnetic_order": "none"}, "run_times": {"this_property": ["Our DFT code, r²SCAN single point with Bader charges (10 atoms, 432 k-points): 57 s on 4 vCPUs (AMD EPYC)."]}}